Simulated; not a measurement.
{"formula": "LiTiO(PO4)", "space_group": "Pnma", "property": "phonon spectrum", "method": {"name": "harmonic phonons by finite displacements in r²SCAN", "program": "The DFT code for the forces and phonopy 4.13 for the interpolation, with our own scripts for the force constants and sums", "known_error": "In our tests of r²SCAN on insulators without moments, the highest optical frequency at Γ, without any longitudinal shift, was typically 1.3% from the measured one (91 crystals) and the entropy at 298 K 1.2% (62), with nine in ten within about 6 and 4%, but one soft polar mode was 30% too low."}, "notes": ["The force constants are from frozen waves at 8 distinct wavevectors, on a superlattice that is at least 12 Å across.", "The LO–TO splitting is from Born charges and ε∞ found by perturbation theory with r²SCAN.", "The optical frequencies at Γ are without the shift of the longitudinal modes.", "The sums over the modes are given whether or not the crystal survives to each temperature, and leave out anharmonicity and thermal expansion.", "An instability between the calculated wavevectors could be missed, as could a weak one to a uniform strain.", "The Debye temperature is that of a Debye spectrum with the same mean frequency, and can lie far from the usual one, which rests on the sound waves.", "The dispersion's lines are in the reciprocal axes of the conventional cell, and run from Γ up to the wave that doubles the primitive cell. A point with * is interpolated, which is least sure for the lowest branches, and can make a real mode imaginary. At ζ = 0 the longitudinal modes have their shift for that direction. Only the lowest and the highest modes are listed, and … stands for the rest.", "Wavevectors q are in the reciprocal axes of the conventional cell.", "The remaining notes are on the crystal's structure and ground state.", "In a wide-gap oxide of Ti, V, Nb, Ta, Mo or W, the gap in r²SCAN is typically 0 to 15% below the measured edge of absorption, by our tests."], "structure": {"cell": {"a": 7.377, "b": 6.385, "c": 7.244}, "sites": [["Li", "4a", 0, 0, 0], ["Ti", "4c", 0.1654, 0.25, 0.2796], ["P", "4c", 0.374, 0.25, 0.8714], ["O", "4c", 0.0489, 0.25, 0.5141], ["O", "4c", 0.206, 0.25, 0.9984], ["O", "4c", 0.3889, 0.25, 0.3456], ["O", "8d", 0.1282, 0.5563, 0.2464]], "relaxed_in": "r²SCAN", "starting_structure": "a measured one from the Crystallography Open Database"}, "values": {"has_imaginary_modes": false, "highest_frequency_cm-1": 1187, "optical_frequencies_at_gamma_cm-1": [103, 107, 135, 138, 142, 158, 162, 162, 166, 176, 176, 184, 201, 205, 205, 215, 215, 224, 229, 232, 238, 240, 242, 243, 247, 261, 266, 269, 276, 284, 292, 294, 305, 307, 308, 315, 318, 319, 322, 331, 343, 347, 350, 365, 367, 389, 392, 394, 407, 408, 415, 421, 426, 432, 432, 433, 448, 451, 466, 466, 505, 565, 576, 578, 586, 600, 611, 618, 619, 620, 625, 627, 638, 732, 732, 874, 875, 981, 987, 991, 1008, 1008, 1016, 1021, 1023, 1023, 1033, 1037, 1038, 1043, 1112, 1113, 1143], "highest_longitudinal_frequency_at_gamma_cm-1": 1187, "frequencies_at_zone_boundary_cm-1": {"q = (1/2, 0, 0)": [83, 83, 100, 100, 129, 129, 132, 132, 152, 152, 167, 167, 170, 170, 179, 179, 200, 200, 209, 209, 226, 226, 228, 228, 247, 247, 264, 264, 270, 270, 273, 273, 275, 275, 297, 297, 305, 305, 323, 323, 329, 329, 343, 343, 360, 360, 367, 367, 392, 392, 417, 417, 417, 417, 422, 422, 423, 423, 443, 443, 462, 462, 489, 489, 570, 570, 583, 583, 600, 600, 603, 603, 631, 631, 642, 642, 819, 819, 863, 863, 991, 991, 1010, 1010, 1014, 1014, 1021, 1021, 1028, 1028, 1039, 1039, 1117, 1117, 1133, 1133], "q = (1/2, 0, 1/2)": [94, 94, 108, 108, 112, 112, 124, 124, 141, 141, 170, 170, 182, 182, 192, 192, 205, 205, 213, 213, 216, 216, 218, 218, 252, 252, 254, 254, 261, 261, 285, 285, 288, 288, 307, 307, 308, 308, 315, 315, 321, 321, 336, 336, 359, 359, 372, 372, 387, 387, 404, 404, 413, 413, 425, 425, 428, 428, 450, 450, 465, 465, 476, 476, 557, 557, 594, 594, 607, 607, 614, 614, 633, 633, 645, 645, 823, 823, 852, 852, 983, 983, 999, 999, 1020, 1020, 1024, 1024, 1025, 1025, 1037, 1037, 1083, 1083, 1162, 1162], "q = (0, 1/2, 1/2)": [96, 96, 110, 110, 135, 135, 162, 162, 166, 166, 168, 168, 188, 188, 192, 192, 204, 204, 226, 226, 235, 235, 240, 240, 248, 248, 258, 258, 262, 262, 280, 280, 282, 282, 291, 291, 308, 308, 316, 316, 319, 319, 333, 333, 358, 358, 370, 370, 386, 386, 419, 419, 424, 424, 434, 434, 449, 449, 452, 452, 483, 483, 486, 486, 557, 557, 561, 561, 595, 595, 624, 624, 637, 637, 647, 647, 732, 732, 874, 874, 988, 988, 993, 993, 1011, 1011, 1014, 1014, 1033, 1033, 1045, 1045, 1122, 1122, 1175, 1175], "q = (0, 1/2, 0)": [98, 98, 117, 117, 142, 142, 158, 158, 165, 165, 175, 175, 194, 194, 205, 205, 210, 210, 213, 213, 221, 221, 230, 230, 239, 239, 245, 245, 278, 278, 280, 280, 284, 284, 293, 293, 306, 306, 316, 316, 331, 331, 352, 352, 366, 366, 378, 378, 392, 392, 405, 405, 417, 417, 439, 439, 439, 439, 459, 459, 477, 477, 480, 480, 543, 543, 563, 563, 613, 613, 624, 624, 636, 636, 638, 638, 732, 732, 871, 871, 988, 988, 991, 991, 1011, 1011, 1019, 1019, 1036, 1036, 1042, 1042, 1127, 1127, 1172, 1172], "q = (0, 0, 1/2)": [98, 98, 101, 101, 108, 108, 131, 131, 140, 140, 162, 162, 171, 171, 178, 178, 201, 201, 203, 203, 228, 228, 238, 238, 256, 256, 258, 258, 264, 264, 275, 275, 282, 282, 302, 302, 307, 307, 310, 310, 320, 320, 322, 322, 360, 360, 375, 375, 387, 387, 405, 405, 420, 420, 424, 424, 437, 437, 448, 448, 470, 470, 519, 519, 557, 557, 591, 591, 594, 594, 616, 616, 626, 626, 650, 650, 732, 732, 877, 877, 990, 990, 1009, 1009, 1018, 1018, 1022, 1022, 1028, 1028, 1036, 1036, 1080, 1080, 1170, 1170], "q = (1/2, 1/2, 1/2)": [120, 120, 120, 120, 161, 161, 161, 161, 170, 170, 170, 170, 179, 179, 179, 179, 212, 212, 212, 212, 232, 232, 232, 232, 241, 241, 241, 241, 274, 274, 274, 274, 290, 290, 290, 290, 315, 315, 315, 315, 342, 342, 342, 342, 365, 365, 365, 365, 396, 396, 396, 396, 431, 431, 431, 431, 444, 444, 444, 444, 471, 471, 471, 471, 555, 555, 555, 555, 618, 618, 618, 618, 643, 643, 643, 643, 827, 827, 827, 827, 987, 987, 987, 987, 1012, 1012, 1012, 1012, 1040, 1040, 1040, 1040, 1148, 1148, 1148, 1148], "q = (1/2, 1/2, 0)": [124, 124, 124, 124, 153, 153, 153, 153, 173, 173, 173, 173, 183, 183, 183, 183, 212, 212, 212, 212, 228, 228, 228, 228, 246, 246, 246, 246, 277, 277, 277, 277, 282, 282, 282, 282, 318, 318, 318, 318, 336, 336, 336, 336, 376, 376, 376, 376, 391, 391, 391, 391, 426, 426, 426, 426, 454, 454, 454, 454, 479, 479, 479, 479, 552, 552, 552, 552, 605, 605, 605, 605, 644, 644, 644, 644, 827, 827, 827, 827, 991, 991, 991, 991, 1017, 1017, 1017, 1017, 1038, 1038, 1038, 1038, 1147, 1147, 1147, 1147]}, "dispersion_cm-1": {"(ζ, 0, 0)": {"ζ = 0": [0, 0, 0, 103, 107, 135, 138, 142, 158, 162, 163, 167, 176, 176, 184, 201, 205, "…", 1043, 1112, 1113, 1118, 1154], "ζ = 1/4*": [44, 54, 74, 102, 115, 132, 133, 149, 150, 150, 159, 160, 174, 181, 182, "…", 1042, 1114, 1118, 1119, 1147], "ζ = 1/2": [83, 83, 100, 100, 129, 129, 132, 132, 152, 152, 167, 167, 170, 170, 179, 179, 200, 200, 209, 209, 226, 226, 228, 228, 247, 247, 264, 264, 270, 270, "…", 1021, 1021, 1028, 1028, 1039, 1039, 1117, 1117, 1133, 1133]}, "(0, ζ, 0)": {"ζ = 0": [0, 0, 0, 103, 107, 135, 138, 142, 158, 162, 163, 166, 176, 177, 184, 201, 205, "…", 1043, 1112, 1113, 1143, 1186], "ζ = 1/4*": [52, 62, 116, 125, 129, 132, 152, 156, 160, 162, 166, 167, 174, 193, 198, "…", 1043, 1118, 1120, 1152, 1184], "ζ = 1/2": [98, 98, 117, 117, 142, 142, 158, 158, 165, 165, 175, 175, 194, 194, 205, 205, 210, 210, 213, 213, 221, 221, 230, 230, 239, 239, 245, 245, 278, 278, "…", 1019, 1019, 1036, 1036, 1042, 1042, 1127, 1127, 1172, 1172]}, "(0, 0, ζ)": {"ζ = 0": [0, 0, 0, 103, 107, 135, 138, 142, 158, 162, 163, 166, 176, 176, 184, 201, 205, "…", 1043, 1058, 1112, 1143, 1187], "ζ = 1/4*": [55, 56, 81, 103, 107, 133, 133, 138, 142, 155, 157, 169, 170, 174, 178, "…", 1038, 1067, 1099, 1154, 1182], "ζ = 1/2": [98, 98, 101, 101, 108, 108, 131, 131, 140, 140, 162, 162, 171, 171, 178, 178, 201, 201, 203, 203, 228, 228, 238, 238, 256, 256, 258, 258, 264, 264, "…", 1022, 1022, 1028, 1028, 1036, 1036, 1080, 1080, 1170, 1170]}}, "density_of_states": {"bin_width_cm-1": 100, "percent_of_modes": [2, 16, 20, 15, 14, 5, 8, 1, 3, 3, 10, 4]}, "mean_frequency_cm-1": 476, "mean_frequency_by_element_cm-1": {"Li": 316, "Ti": 341, "P": 646, "O": 500}, "debye_temperature_of_the_mean_frequency_K": 912, "widest_gap_cm-1": 104, "branch_groups": [{"branches": 76, "range_cm-1": [0, 652], "kinetic_energy_percent": {"O": 60, "Li": 16, "Ti": 15}}, {"branches": 4, "range_cm-1": [732, 877], "kinetic_energy_percent": {"O": 74, "Ti": 21}}, {"branches": 12, "range_cm-1": [981, 1046], "kinetic_energy_percent": {"O": 72, "P": 27}}, {"branches": 4, "range_cm-1": [1058, 1187], "kinetic_energy_percent": {"O": 66, "P": 32}}], "zero_point_energy_meV_per_atom": 88.4, "vibrational_free_energy_meV_per_atom": {"50 K": 88, "100 K": 88, "200 K": 81, "298 K": 69, "600 K": -1, "1000 K": -145}, "vibrational_entropy_J_per_K_mol_atoms": {"50 K": 0.5, "100 K": 2.8, "200 K": 9.2, "298 K": 15.0, "600 K": 28.6, "1000 K": 40.3}, "isochoric_heat_capacity_J_per_K_mol_atoms": {"50 K": 1.5, "100 K": 5.8, "200 K": 12.7, "298 K": 16.6, "600 K": 21.8, "1000 K": 23.7}, "isochoric_specific_heat_at_298_K_J_per_g_K": 0.803, "mean_on_site_force_constant_N_per_m": {"Li": 47, "Ti": 447, "P": 992, "O": 329}, "rms_displacement_along_one_axis_at_298_K_Å": {"Li": 0.133, "Ti": 0.064, "P": 0.061, "O": 0.086}, "rms_displacement_along_one_axis_at_0_K_Å": {"Li": 0.094, "Ti": 0.038, "P": 0.038, "O": 0.057}, "rms_displacement_by_axis_at_298_K_Å": {"Li": {"a": 0.149, "b": 0.132, "c": 0.117}, "Ti": {"a": 0.064, "b": 0.062, "c": 0.066}, "P": {"a": 0.067, "b": 0.058, "c": 0.059}, "O": {"a": 0.088, "b": 0.088, "c": 0.081}}}, "ground_state": {"method": "r²SCAN", "program": "dft", "energy_above_hull_meV_per_atom": 0, "magnetic_order": "none"}, "notes_on_the_results": {"notes": ["The zone's boundary is listed only where a wave doubles the cell. The softest mode there has 50% of its kinetic energy on O, 26% on Ti and 20% on P, and moves the atoms mostly along b. O moves furthest."]}, "run_times": {"this_property": ["r²SCAN single point (32 atoms, 32 k-points): 20 s on 4 vCPUs (AMD EPYC).", "r²SCAN single point, 126 runs: from 8 s (32 atoms, 32 k-points) to 31 s (64 atoms, 16 k-points) on 16 vCPUs, summing to 43 min.", "r²SCAN DFPT permittivity and Born charges with their ground state (32 atoms, 36 k-points, further k-points of its own for the field's response): 19 s on 16 vCPUs (AMD EPYC).", "phonopy, phonon spectrum and thermal properties from given force constants (32 atoms): 16 s on 4 vCPUs (Intel Xeon).", "phonopy, phonon density of states from given force constants (32 atoms): 3 s on 4 vCPUs (Intel Xeon).", "phonopy, phonon dispersion from given force constants (32 atoms): 2 s on 4 vCPUs (Intel Xeon).", "Together these used 12 vCPU-hours."]}}